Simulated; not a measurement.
{"formula": "C5H4INO", "space_group": "P2_1/c", "property": "orbital make-up of the electronic states", "method": {"name": "r²SCAN+rVV10, with Löwdin's projections of the states", "program": "our DFT code", "known_error": "In our tests on 61 crystals, our DFT code and VASP agreed within 0.05 eV on a centre and 1 point on a share nine times in ten, but another choice of orbitals often changes a share by 10 to 60% of itself, and typically moves a centre by 0.1 eV, or by 0.3 for an early metal's d and 0.7 for a metal's p."}, "notes": ["Our DFT code projects the states on free atoms' orbitals, made orthogonal by Löwdin's method, and our own script averages over energy, so counts and shares are approximate.", "A shell's centre is the mean energy of the middle 80% of its filled states, over all its element's atoms, and its marks are the means around their 10% and 90% points. Its count includes its share of the bonds, so a formally empty shell has one too.", "Energies are from the valence-band top, and states are counted down to −12 eV. A shell may have gaps between its marks, so its centre is a mean and needn't be a level. Weight in a distant band can pull a mark far out, and the centre too.", "The shares of the highest filled and the lowest empty state are means over any states that are degenerate with them. Those within 0.3 eV can differ, since a flatter band nearby can outweigh that state.", "The rest of the states lies in shells that aren't named, such as most elements' outer s, or in no orbital, as between the atoms.", "These states are calculated without spin–orbit coupling, which would split I 5p.", "The remaining notes are on the crystal's structure and ground state.", "In a crystal of molecules, the gap in r²SCAN+rVV10 was typically 35 to 45% narrower than by G₀W₀ in our tests."], "caution": "Some of these results are doubtful; see the notes after them.", "structure": {"cell": {"a": 9.321, "b": 5.062, "c": 13.014, "beta": 87.79}, "sites": [["C", "4e", 0.1655, 0.0003, 0.3752], ["C", "4e", 0.1773, 0.1826, 0.1209], ["C", "4e", 0.2, 0.1594, 0.5315], ["C", "4e", 0.2817, 0.6344, 0.915], ["C", "4e", 0.3037, 0.5369, 0.0135], ["H", "4e", 0.0376, 0.1903, 0.9347], ["H", "4e", 0.1157, 0.5219, 0.802], ["H", "4e", 0.2505, 0.2266, 0.1832], ["H", "4e", 0.3841, 0.5973, 0.0662], ["O", "4e", 0.0846, 0.0097, 0.1329], ["N", "4e", 0.1183, 0.1761, 0.446], ["I", "4e", 0.4038, 0.5856, 0.3343]], "relaxed_in": "r²SCAN+rVV10", "starting_structure": "a measured one from the Crystallography Open Database"}, "values": {"filled_shells": {"C 2p": {"electrons_per_atom": 2.6, "centre_eV": -4.97, "lower_mark_eV": -9.5, "upper_mark_eV": -0.6}, "H 1s": {"electrons_per_atom": 0.7, "centre_eV": -6.94, "lower_mark_eV": -10.6, "upper_mark_eV": -3.1}, "O 2p": {"electrons_per_atom": 4.6, "centre_eV": -3.67, "lower_mark_eV": -7.1, "upper_mark_eV": -0.8}, "N 2p": {"electrons_per_atom": 3.5, "centre_eV": -6.1, "lower_mark_eV": -10.0, "upper_mark_eV": -1.4}, "I 5p": {"electrons_per_atom": 4.9, "centre_eV": -1.89, "lower_mark_eV": -4.5, "upper_mark_eV": -0.4}}, "shares_within_0.3_eV_of_the_valence_band_top_percent": {"C 2p": 53, "I 5p": 32, "O 2p": 9, "N 2p": 4, "the rest": 1}, "shares_within_0.3_eV_of_the_conduction_band_bottom_percent": {"C 2p": 66, "O 2p": 19, "N 2p": 9, "the rest": 5}, "shares_of_the_highest_filled_state_percent": {"C 2p": 58, "I 5p": 32, "O 2p": 7, "N 2p": 2, "the rest": 1}, "shares_of_the_lowest_empty_state_percent": {"C 2p": 67, "O 2p": 17, "N 2p": 10, "I 5p": 1, "the rest": 5}}, "ground_state": {"method": "r²SCAN+rVV10", "program": "our DFT code", "energy_above_hull_meV_per_atom": 331, "magnetic_order": "none"}, "notes_on_the_results": {"notes": ["What a shell has below the lowest energy that is counted, as in the 2s bands of N, O and F, is left out, so its count can be short. That limit may run through a band here, so the marks and centres of H 1s may depend on it.", "The remaining notes are on the crystal's structure and ground state.", "Its volume ends 6% smaller and its cell's a ends 9% shorter than in the measured structure from which it began. The calculation leaves out thermal and zero-point expansion.", "Another structure of this formula, in space group Pna2_1, made of separate C₅H₄ONI molecules whose atoms are bonded differently, lies 19 meV per atom below the crystal."]}, "run_times": {"this_property": ["Our DFT code, r²SCAN+rVV10 single point with density of states (48 atoms, 45 k-points, 330-point k-mesh for the density of states): 2.5 min on 16 vCPUs (Intel Xeon)."]}}